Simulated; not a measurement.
{"formula": "Hg9(AsO4)4", "space_group": "R3c", "property": "Bader charges", "method": {"name": "r²SCAN, with Bader's analysis of the density", "program": "our DFT code", "known_error": "In our tests on over 100 crystals, our DFT code's and VASP's mean charges of an element differed by 0.01 e in the median, and by about 0.3 e at most, in perchlorates, where our DFT code's match a calculation with all the electrons."}, "notes": ["A Bader charge is not an oxidation state: in a salt it's usually smaller, and in an alloy it also counts how the atoms share the space.", "Our own script averages the atoms' charges, and gives any maximum of the density on a bond between two like atoms of a non-metal or metalloid to those atoms.", "The values leave out spin–orbit coupling.", "The remaining notes are on the crystal's structure and ground state.", "The gap in r²SCAN is typically 20 to 30% too narrow, by our tests."], "values": {"mean_charges_e": {"Hg": 0.83, "As": 2.77, "O": -1.16}, "mean_basin_volumes_Å3": {"Hg": 20.2, "As": 8.0, "O": 14.3}}, "structure": {"cell": {"a": 16.736, "c": 10.958}, "sites": [["Hg", "18b", 0.0314, 0.2089, 0], ["Hg", "18b", 0.0636, 0.4952, 0.4406], ["Hg", "18b", 0.1653, 0.0582, 0.7981], ["As", "6a", 0, 0, 0.0836], ["As", "18b", 0.0933, 0.4073, 0.1672], ["O", "6a", 0, 0, 0.4319], ["O", "18b", 0.0078, 0.0978, 0.1457], ["O", "18b", 0.0117, 0.2972, 0.1349], ["O", "18b", 0.0452, 0.4649, 0.235], ["O", "18b", 0.1409, 0.4669, 0.0377], ["O", "18b", 0.1722, 0.4033, 0.2626]], "relaxed_in": "r²SCAN", "starting_structure": "a calculated one from the Materials Project"}, "ground_state": {"method": "r²SCAN", "program": "our DFT code", "energy_above_hull_meV_per_atom": 1, "magnetic_order": "none"}, "run_times": {"this_property": ["Our DFT code, r²SCAN single point with Bader charges (58 atoms, 54 k-points): 86 s on 16 vCPUs (Intel Xeon)."]}}